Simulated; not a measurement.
{"title": "Surface group's replacement, on α-cristobalite SiO₂(101) with 4.9 single silanols per nm²: MeSO₃H replaces a surface OH with O₃SMe, releasing H₂O", "sort": "surface group's replacement", "process": "Steps of this sort occur in a surface's treatment before or during atomic layer deposition. These molecules and this surface are one of many combinations that were calculated for comparison, and need not be a working process.", "equation": "OH* + MeSO₃H → O₃SMe* + H₂O", "notation": "A star marks what is bound to the surface.", "surface": "α-cristobalite SiO₂(101) with 4.9 single silanols per nm²", "molecules": ["MeSO₃H, methanesulfonic acid", "H₂O, water"], "series": [{"series": "on several surfaces: MeSO₃H replaces a surface OH with O₃SMe, releasing H₂O", "what_changes": "the surface", "here": "α-cristobalite SiO₂(101) with 4.9 single silanols per nm²"}, {"series": "on α-cristobalite SiO₂(101) with 4.9 single silanols per nm²: HY replaces a surface OH with Y, releasing H₂O", "what_changes": "the molecule HY", "here": "MeSO₃H"}], "method": {"slab": "The slab was cut from the bulk crystal, with two sheets of tetrahedra. Its lowest layers are held at the bulk's places, and their cut bonds are capped with H. Its top was annealed with the learned potential PET-MAD-S 1.6, and r²SCAN+rVV10 then chose among several forms. The cell has r²SCAN+rVV10's own lattice constants. For this record DFT relaxed all but the 40 held atoms of the slab's 112 (Si₃₂H₁₆O₆₄), in a periodic cell of 12.86 by 12.86 Å at 99° (1.63 nm²) that is 25 Å high.", "dft": "Plane-wave PAW DFT in our DFT code, with a cutoff of 540 eV (around which the plane waves fade out), the Γ point alone, Gaussian smearing of 0.01 eV and a dipole correction. Each gas is one molecule in a box, at the same cutoff. Structures were converged on r²SCAN+rVV10's own forces, to 0.03 eV/Å unless a doubt says otherwise, by our optimiser, in which a learned potential only chooses the next point. Each energy is then a single point with a search for lower electronic states, magnetic ones included. The values in HSE06-D3(BJ), rev-vdW-DF2, RPBE and ωB97M-V are such single points on r²SCAN+rVV10's structures, and not those methods' own minima or saddles. RPBE has no dispersion term, so can put a state that dispersion binds, as it does a large adsorbed molecule, far too high.", "search": "Paths were searched with the potential PET-MAD (PET-MAD-S 1.6, learned from r²SCAN without spin), with D3(BJ) added. From 4 choices of reacting atoms it relaxed 224 poses with the bonds half made, tried to climb from 35 of them to saddles, and drove the bonds from 20 other starts, and found 33 paths, repeats included. The choices were of these sorts: in place of an OH bonded to one Si, with the molecule's hydrogen going straight to the OH; in place of an OH bonded to one Si, with the acid's other oxygen binding. A second learned potential made 162 further searches for saddles and relaxed 200 poses of the adsorbed gas. The path that is given began as the second potential's proposal. 8 of the lowest paths were then tried in DFT. The record gives one that runs downhill from the gas if there is one, and otherwise the lowest, preferring those without side reactions. Each saddle has a negative curvature in DFT, and was followed down on both sides. A lower path, or another reaction altogether, may exist. Any barrier between the gas and the path's start wasn't searched for in DFT.", "clusters": "A value “on a cluster” is the slab's in ωB97M-V, plus the named method's less ωB97M-V's on CH8O7SSi, which is cut from each structure around the reacting atoms, with H on its 3 cut bonds. A gas is its own cluster. Those runs are our DFT code's, all-electron and scalar-relativistic, with the functionals in x2c-TZVPPall with added diffuse functions, and with no counterpoise correction. CCSD(T) is on restricted Hartree–Fock orbitals, with a frozen core and frozen natural orbitals, in x2c-TZVPPall, and MP2 adds the step to x2c-QZVPPall with diffuse functions, without extrapolating. Whatever the cluster leaves out, such as most of a molecule's binding by dispersion, stays the hybrid's. As a test of the cut, the change from r²SCAN+rVV10 to ωB97M-V in the barrier differs by 0.01 eV between cluster and slab, or 1% of that value.", "zero_point_terms": "They are harmonic, from the vibrations of 15 atoms at and around the reacting bonds, with all the others held. Each is for r²SCAN+rVV10's own states, and needn't suit a method whose value is between others.", "warnings": "The optimiser's points go through the program's interface for dynamics, which can warn of a trajectory's energy whenever the search jumps to an unrelated structure. A real change of electronic state at a given structure shows against its single point, and is then listed as a doubt."}, "known_errors": ["This sort of step hasn't been checked against measurements. Where 17 of our saddles' energies from the gas were set against experiments, mostly for small molecules on silicon and metals, r²SCAN+rVV10 was off by 0.38 eV on average (70% of their mean size), and too low in 16. On the same structures the error was 0.30 eV (55%) in rev-vdW-DF2, 0.28 eV (51%) in RPBE.", "In 97 random steps of this kind, searched with one potential, a second search with twice the tries found a path more than 0.1 eV lower, or one with no barrier, in 16, where barriers averaged 0.9 eV. Three slower ones hadn't ended, and neither search can find a mechanism that wasn't among its routes.", "On our structures, mostly of non-metals, VASP's single points repeated 133 of r²SCAN+rVV10's barriers to 0.008 eV on average (1% of their mean size), and 159 reaction energies to 0.012 eV (1%). A finer k-mesh moved such values by under 0.01 eV on average (under 1%), and by 0.17 eV at most.", "Energies are electronic ones, extrapolated to no smearing, with no zero-point, thermal or entropy terms and no spin–orbit coupling. They hold for this slab and coverage, and the slab's size wasn't varied for this case."], "reacting_bonds": {"site_and_mechanism": "in place of an OH bonded to one Si, with the molecule's hydrogen going straight to the OH", "bonds_to_form": ["H121–O105", "Si81–O117"], "bonds_to_break": ["O117–H121", "Si81–O105"]}, "outcome": "Two saddles were found on the path.", "values": [{"quantity": "barrier", "definition": "The energy of saddle 2 less that of the path's start. It's the path's largest rise from a minimum to a later saddle.", "eV": {"r²SCAN+rVV10": 0.91, "CCSD(T) on a cluster": 0.91, "HSE06-D3(BJ)": 0.95, "rev-vdW-DF2": 0.97, "RPBE": 1.31, "ωB97M-V": 0.86}, "agreement": "The slab's 4 methods with dispersion span 0.11 eV, or 12% of r²SCAN+rVV10's value.", "zero_point_term_to_add_eV": {"r²SCAN+rVV10": 0.01}}, {"quantity": "saddle's energy from the gas", "definition": "The energy of saddle 2 less that of the reactants apart. It's negative where the saddle lies below the gas's level.", "eV": {"r²SCAN+rVV10": -0.12, "CCSD(T) on a cluster": -0.08, "HSE06-D3(BJ)": -0.14, "rev-vdW-DF2": 0.04, "RPBE": 0.83, "ωB97M-V": -0.14}, "agreement": "The slab's 4 methods with dispersion disagree on the sign, and span 0.18 eV, or 150% of r²SCAN+rVV10's value. RPBE, without dispersion, has the opposite sign to r²SCAN+rVV10.", "zero_point_term_to_add_eV": {"r²SCAN+rVV10": 0.05}}, {"quantity": "reverse barrier", "definition": "The energy of saddle 2 less that of the path's end. It's the largest such rise on the way back from the path's end.", "eV": {"r²SCAN+rVV10": 0.71, "CCSD(T) on a cluster": 0.76, "HSE06-D3(BJ)": 0.77, "rev-vdW-DF2": 0.77, "RPBE": 0.99, "ωB97M-V": 0.7}, "agreement": "The slab's 4 methods with dispersion span 0.07 eV, or 10% of r²SCAN+rVV10's value.", "zero_point_term_to_add_eV": {"r²SCAN+rVV10": 0.0}}, {"quantity": "adsorption energy", "definition": "The energy of the path's start less that of the reactants apart. It's negative where the gas binds, before it reacts. Only places near the reacting sites were searched.", "eV": {"r²SCAN+rVV10": -1.03, "CCSD(T) on a cluster": -0.99, "HSE06-D3(BJ)": -1.1, "rev-vdW-DF2": -0.93, "RPBE": -0.48, "ωB97M-V": -1.0}, "agreement": "The slab's 4 methods with dispersion agree on the sign, and span 0.17 eV, or 17% of r²SCAN+rVV10's value. RPBE, without dispersion, has the same sign as r²SCAN+rVV10.", "zero_point_term_to_add_eV": {"r²SCAN+rVV10": 0.04}}, {"quantity": "reaction energy", "definition": "The energy of the products apart less that of the reactants apart. It's negative where the step releases energy. The surface after was relaxed from this path's end, and may not be in its lowest form.", "eV": {"r²SCAN+rVV10": -0.27, "CCSD(T) on a cluster": -0.33, "HSE06-D3(BJ)": -0.39, "rev-vdW-DF2": -0.23, "RPBE": 0.0, "ωB97M-V": -0.31}, "agreement": "The slab's 4 methods with dispersion agree on the sign, and span 0.16 eV, or 59% of r²SCAN+rVV10's value.", "zero_point_term_to_add_eV": {"r²SCAN+rVV10": -0.05}}, {"quantity": "reaction energy to the lowest product found", "definition": "The same equation's energy, to the lowest product of a separate search over sites and conformers, which a learned potential proposed and DFT relaxed. No path to that product was calculated. This case's series take this value. Its route or site, before it relaxed: in place of an OH bonded to one Si, with the molecule's hydrogen going straight to the OH. In it Si81 is bonded to O85, O78, O57 and O117; O117 is bonded to S114 and Si81.", "eV": {"r²SCAN+rVV10": -0.33, "HSE06-D3(BJ)": -0.43, "rev-vdW-DF2": -0.28, "RPBE": 0.02, "ωB97M-V": -0.36}, "agreement": "The slab's 4 methods with dispersion agree on the sign, and span 0.15 eV, or 45% of r²SCAN+rVV10's value."}, {"quantity": "reaction energy before anything leaves", "definition": "The energy of the path's end less that of the reactants apart.", "eV": {"r²SCAN+rVV10": -0.83, "CCSD(T) on a cluster": -0.84, "HSE06-D3(BJ)": -0.92, "rev-vdW-DF2": -0.72, "RPBE": -0.16, "ωB97M-V": -0.83}, "agreement": "The slab's 4 methods with dispersion agree on the sign, and span 0.20 eV, or 24% of r²SCAN+rVV10's value. RPBE, without dispersion, has the same sign as r²SCAN+rVV10.", "zero_point_term_to_add_eV": {"r²SCAN+rVV10": 0.05}}, {"quantity": "desorption energy of what leaves", "definition": "The energy of the products apart less that of the path's end. It includes the surface's relaxation afterwards, and no barrier to it was searched for.", "eV": {"r²SCAN+rVV10": 0.55, "CCSD(T) on a cluster": 0.51, "HSE06-D3(BJ)": 0.53, "rev-vdW-DF2": 0.49, "RPBE": 0.17, "ωB97M-V": 0.52}, "agreement": "The slab's 4 methods with dispersion agree on the sign, and span 0.06 eV, or 11% of r²SCAN+rVV10's value. RPBE, without dispersion, has the same sign as r²SCAN+rVV10.", "zero_point_term_to_add_eV": {"r²SCAN+rVV10": -0.1}}], "rate_constants": {"about": "log₁₀ of rates in s⁻¹ over one saddle at one site, by harmonic transition-state theory. Each takes its method's energies, and r²SCAN+rVV10's quantum vibrations of the atoms that the zero-point terms cover, with those under 50 cm⁻¹ raised to that. The spread is that of the methods with dispersion. It isn't the whole error, since tunnelling, other paths, anharmonic motion and the other atoms' entropy are left out. None is given where a barrier is too low for the theory, or from a molecule that the method binds by under 3kT. They haven't been checked against measurements, and aren't rates of growth or etching.", "tables": [{"of": "From the gas over saddle 2. It's for a free site and an ideal gas at 1 Torr, and holds while adsorbed molecules mostly desorb again. None is given where they would mostly fill the site.", "rates": [{"celsius": 100, "log10_per_second": {"r²SCAN+rVV10": null, "CCSD(T) on a cluster": null, "HSE06-D3(BJ)": null, "rev-vdW-DF2": -1.7, "RPBE": -12.3, "ωB97M-V": null}}, {"celsius": 200, "log10_per_second": {"r²SCAN+rVV10": 0.4, "CCSD(T) on a cluster": 0.0, "HSE06-D3(BJ)": 0.7, "rev-vdW-DF2": -1.3, "RPBE": -9.7, "ωB97M-V": 0.6}, "spread_in_decades": 2.0}, {"celsius": 300, "log10_per_second": {"r²SCAN+rVV10": 0.4, "CCSD(T) on a cluster": 0.0, "HSE06-D3(BJ)": 0.6, "rev-vdW-DF2": -1.1, "RPBE": -8.0, "ωB97M-V": 0.5}, "spread_in_decades": 1.7}, {"celsius": 400, "log10_per_second": {"r²SCAN+rVV10": 0.4, "CCSD(T) on a cluster": 0.1, "HSE06-D3(BJ)": 0.6, "rev-vdW-DF2": -0.9, "RPBE": -6.7, "ωB97M-V": 0.5}, "spread_in_decades": 1.5}]}, {"of": "From the path's start over saddle 2. The molecule can desorb instead, so this doesn't rank gases by how readily they react.", "rates": [{"celsius": 100, "log10_per_second": {"r²SCAN+rVV10": -0.5, "CCSD(T) on a cluster": -0.5, "HSE06-D3(BJ)": -1.1, "rev-vdW-DF2": -1.3, "RPBE": -5.9, "ωB97M-V": 0.2}, "spread_in_decades": 1.5}, {"celsius": 200, "log10_per_second": {"r²SCAN+rVV10": 2.2, "CCSD(T) on a cluster": 2.2, "HSE06-D3(BJ)": 1.7, "rev-vdW-DF2": 1.5, "RPBE": -2.1, "ωB97M-V": 2.7}, "spread_in_decades": 1.2}, {"celsius": 300, "log10_per_second": {"r²SCAN+rVV10": 4.0, "CCSD(T) on a cluster": 4.0, "HSE06-D3(BJ)": 3.6, "rev-vdW-DF2": 3.4, "RPBE": 0.4, "ωB97M-V": 4.4}, "spread_in_decades": 1.0}, {"celsius": 400, "log10_per_second": {"r²SCAN+rVV10": 5.2, "CCSD(T) on a cluster": 5.2, "HSE06-D3(BJ)": 4.9, "rev-vdW-DF2": 4.7, "RPBE": 2.2, "ωB97M-V": 5.6}, "spread_in_decades": 0.9}]}, {"of": "Backwards from the path's end over saddle 2. The molecule can desorb instead, so this doesn't rank gases by how readily they react.", "rates": [{"celsius": 100, "log10_per_second": {"r²SCAN+rVV10": 2.8, "CCSD(T) on a cluster": 2.0, "HSE06-D3(BJ)": 1.9, "rev-vdW-DF2": 2.0, "RPBE": null, "ωB97M-V": 2.9}, "spread_in_decades": 1.0}, {"celsius": 200, "log10_per_second": {"r²SCAN+rVV10": 4.8, "CCSD(T) on a cluster": 4.2, "HSE06-D3(BJ)": 4.1, "rev-vdW-DF2": 4.2, "RPBE": null, "ωB97M-V": 4.9}, "spread_in_decades": 0.8}, {"celsius": 300, "log10_per_second": {"r²SCAN+rVV10": 6.1, "CCSD(T) on a cluster": 5.6, "HSE06-D3(BJ)": 5.5, "rev-vdW-DF2": 5.6, "RPBE": null, "ωB97M-V": 6.2}, "spread_in_decades": 0.7}, {"celsius": 400, "log10_per_second": {"r²SCAN+rVV10": 7.0, "CCSD(T) on a cluster": 6.6, "HSE06-D3(BJ)": 6.5, "rev-vdW-DF2": 6.6, "RPBE": null, "ωB97M-V": 7.1}, "spread_in_decades": 0.6}]}]}, "notes": ["Where two minima follow each other on the path, the saddle between them wasn't located. They can differ in conformation or in bonding."], "states": {"about": "All of these are r²SCAN+rVV10's, unless a key names another method. An atom's number is its place in the cell, and a bonded neighbour is any atom within about 1.3 times the sum of the covalent radii, which at a saddle can be a mere contact. Energies count from the surface before the step, with any arriving gas far away. An imaginary wavenumber is from DFT's curvature along a direction that the optimiser's model gave, so its size is a lower limit. Stiff vibrations are the harmonic ones above 1300 cm⁻¹, of the atoms around the reacting bonds alone. A slab's gap and edges are those of the whole thin slab at its k-points, surface states and underside included, so they aren't the material's own. Where a molecule has no bound empty level, its LUMO is a state of its box. The dipole is the whole cell's, and is positive where its positive end is on top.", "in_order": [{"state": "the surface before the step", "is": "a minimum", "lengths_Å": {"Si81–O105": 1.63}, "stiff_vibrations_per_cm": [3805], "bonded_neighbours_Å": {"Si81": "O85 1.62, O78 1.62, O57 1.62, O105 1.63", "O105": "H109 0.96, Si81 1.63"}, "bader_charges_e": {"Si81": 3.35, "O105": -1.45}, "gap_eV": {"r²SCAN+rVV10": 6.72, "HSE06-D3(BJ)": 7.77}, "band_edges_from_the_vacuum_eV": {"r²SCAN+rVV10": {"highest_filled": -8.31, "lowest_empty": -1.59}, "HSE06-D3(BJ)": {"highest_filled": -9.17, "lowest_empty": -1.4}}, "dipole_e_Å": -0.08}, {"state": "the arriving gas", "is": "a molecule of CH₄SO₃", "lengths_Å": {"O117–H121": 0.97}, "stiff_vibrations_per_cm": [1343, 1415, 1451, 1457, 3065, 3161, 3172, 3765], "bonded_neighbours_Å": {"O117": "H121 0.97, S114 1.61", "H121": "O117 0.97"}, "bader_charges_e": {"O117": -1.24, "H121": 0.62}, "homo_lumo_gap_eV": {"r²SCAN+rVV10": 7.47, "HSE06-D3(BJ)": 8.05}}, {"state": "the path's start", "is": "a minimum", "energy_eV": -1.03, "lengths_Å": {"H121–O105": 1.57, "Si81–O117": 3.57, "O117–H121": 1.02, "Si81–O105": 1.65}, "bonded_neighbours_Å": {"Si81": "O85 1.61, O78 1.61, O57 1.61, O105 1.65", "O105": "H109 0.97, Si81 1.65", "O117": "H121 1.02, S114 1.55", "H121": "O117 1.02"}, "bader_charges_e": {"Si81": 3.35, "O105": -1.43, "O117": -1.33, "H121": 0.67, "sum over the atoms from the gas": -0.02}, "gap_eV": {"r²SCAN+rVV10": 6.59, "HSE06-D3(BJ)": 7.6}, "dipole_e_Å": 0.57}, {"state": "saddle 1", "is": "a saddle", "energy_eV": -0.2, "lengths_Å": {"H121–O105": 0.98, "Si81–O117": 2.31, "O117–H121": 1.77, "Si81–O105": 1.75}, "angles_deg": {"O117–H121–O105": 111, "Si81–O105–H121": 113, "H121–O117–Si81": 68, "O105–Si81–O117": 68}, "imaginary_wavenumber_per_cm": 90, "bonded_neighbours_Å": {"Si81": "O85 1.60, O78 1.60, O57 1.64, O105 1.75", "O105": "H121 0.98, H109 1.01, Si81 1.75", "O117": "S114 1.49", "H121": "O105 0.98"}, "bader_charges_e": {"Si81": 3.36, "O105": -1.4, "O117": -1.45, "H121": 0.69}, "gap_eV": {"r²SCAN+rVV10": 5.62, "HSE06-D3(BJ)": 6.62}, "dipole_e_Å": 0.26}, {"state": "intermediate 1", "is": "a minimum", "energy_eV": -0.28, "lengths_Å": {"H121–O105": 0.96, "Si81–O117": 1.88, "O117–H121": 2.02, "Si81–O105": 1.82}}, {"state": "intermediate 2", "is": "a minimum", "energy_eV": -0.29, "lengths_Å": {"H121–O105": 0.99, "Si81–O117": 1.81, "O117–H121": 2.56, "Si81–O105": 1.9}}, {"state": "saddle 2", "is": "a saddle", "energy_eV": -0.12, "lengths_Å": {"H121–O105": 0.97, "Si81–O117": 1.71, "O117–H121": 2.85, "Si81–O105": 2.47}, "angles_deg": {"O117–H121–O105": 54, "Si81–O105–H121": 116, "H121–O117–Si81": 79, "O105–Si81–O117": 67}, "imaginary_wavenumber_per_cm": 96, "bonded_neighbours_Å": {"Si81": "O78 1.61, O85 1.61, O57 1.63, O117 1.71", "O105": "H109 0.97, H121 0.97", "O117": "S114 1.55, Si81 1.71", "H121": "O105 0.97"}, "bader_charges_e": {"Si81": 3.36, "O105": -1.23, "O117": -1.5, "H121": 0.62}, "gap_eV": {"r²SCAN+rVV10": 6.29, "HSE06-D3(BJ)": 7.38}, "dipole_e_Å": 0.37}, {"state": "the path's end", "is": "a minimum", "energy_eV": -0.83, "lengths_Å": {"H121–O105": 0.96, "Si81–O117": 1.67, "O117–H121": 3.51, "Si81–O105": 4.66}, "bonded_neighbours_Å": {"Si81": "O85 1.60, O78 1.60, O57 1.60, O117 1.67", "O105": "H121 0.96, H109 0.97", "O117": "S114 1.58, Si81 1.67", "H121": "O105 0.96"}, "bader_charges_e": {"Si81": 3.36, "O105": -1.2, "O117": -1.5, "H121": 0.59}, "gap_eV": {"r²SCAN+rVV10": 5.83, "HSE06-D3(BJ)": 7.0}, "dipole_e_Å": 0.08}, {"state": "the surface after the step", "is": "a minimum", "lengths_Å": {"Si81–O117": 1.67}, "stiff_vibrations_per_cm": [1349, 1361, 1447, 1451, 3058, 3164, 3170], "bonded_neighbours_Å": {"Si81": "O85 1.60, O57 1.60, O78 1.60, O117 1.67", "O117": "S114 1.57, Si81 1.67"}, "bader_charges_e": {"Si81": 3.36, "O117": -1.51}, "gap_eV": {"r²SCAN+rVV10": 6.62, "HSE06-D3(BJ)": 7.66}, "band_edges_from_the_vacuum_eV": {"r²SCAN+rVV10": {"highest_filled": -7.78, "lowest_empty": -1.16}, "HSE06-D3(BJ)": {"highest_filled": -8.68, "lowest_empty": -1.02}}, "dipole_e_Å": 0.26}, {"state": "the leaving gas", "is": "a molecule of H₂O", "lengths_Å": {"H121–O105": 0.96}, "stiff_vibrations_per_cm": [1641, 3809, 3911], "bonded_neighbours_Å": {"O105": "H109 0.96, H121 0.96", "H121": "O105 0.96"}, "bader_charges_e": {"O105": -1.13, "H121": 0.57}, "homo_lumo_gap_eV": {"r²SCAN+rVV10": 7.22, "HSE06-D3(BJ)": 7.97}}]}, "structures": {"about": "Positions in Å of the reacting groups and the atoms that hold them, with the vacuum along +z. The slab is periodic in its plane, so two bonded atoms may be printed a cell apart. The minima and saddles are r²SCAN+rVV10's.", "the path's start": "O57 5.26 11.08 11.69; O78 3.72 13.09 12.38; Si81 5.06 12.29 12.74; O85 6.33 13.26 12.83; O105 4.89 11.73 14.29; H109 4.04 11.29 14.47; C113 4.76 15.13 17.77; S114 4.68 14.68 16.07; O115 3.34 14.24 15.76; O116 5.22 15.76 15.29; O117 5.63 13.46 16.07; H118 4.36 14.32 18.37; H119 4.16 16.03 17.89; H120 5.80 15.33 18.02; H121 5.33 12.76 15.39", "saddle 1": "O57 5.25 11.06 11.62; O78 3.70 12.95 12.43; Si81 5.06 12.18 12.80; O85 6.38 13.07 12.82; O105 4.90 10.94 14.02; H109 4.95 9.93 13.89; C113 5.46 14.23 17.07; S114 4.61 14.41 15.53; O115 3.23 14.73 15.86; O116 5.32 15.42 14.77; O117 4.72 13.06 14.90; H118 4.97 13.44 17.65; H119 5.39 15.18 17.60; H120 6.49 13.97 16.87; H121 4.66 11.30 14.90", "saddle 2": "O57 5.38 10.96 11.99; O78 3.84 13.02 12.43; Si81 5.17 12.26 12.94; O85 6.52 13.12 12.73; O105 3.95 10.50 14.16; H109 4.03 9.56 13.92; C113 5.59 13.44 16.94; S114 4.81 13.81 15.41; O115 3.38 13.86 15.63; O116 5.43 14.97 14.83; O117 5.16 12.52 14.63; H118 5.16 12.51 17.32; H119 5.37 14.27 17.61; H120 6.66 13.34 16.77; H121 3.01 10.67 14.34", "the path's end": "O57 5.30 11.06 11.79; O78 3.89 13.22 12.33; Si81 5.17 12.34 12.74; O85 6.50 13.21 12.83; O105 3.09 9.24 15.54; H109 3.68 8.79 14.92; C113 4.54 11.71 16.82; S114 4.23 12.71 15.42; O115 2.79 12.78 15.21; O116 4.93 13.95 15.48; O117 4.84 11.80 14.29; H118 4.06 10.75 16.64; H119 4.11 12.23 17.67; H120 5.62 11.61 16.93; H121 2.31 9.48 15.02"}, "run_times": ["search for the step's paths with the learned potential PET-MAD and D3(BJ) (121 atoms): 6,946 s on 16 vCPUs (AMD EPYC).", "first guesses at the step's saddles with the learned potential PET-MAD and D3(BJ) (121 atoms): 481 s on 16 vCPUs (AMD EPYC).", "searches for saddles and their ends with a learned potential, and not DFT, 3 runs (121 atoms): 33 to 449 s each on one shared H100.", "turning groups about their bonds, with no energies: 2 s on 4 vCPUs (AMD EPYC).", "relaxations with a learned potential, and not DFT, 2 runs (118 to 121 atoms): 45 s each on one shared H100.", "checks of the proposed structures with the learned potential PET-MAD and D3(BJ), 2 runs (121 atoms): 53 to 449 s each on 8 vCPUs (AMD EPYC).", "r²SCAN+rVV10 relaxation in our DFT code, with the learned potential PET-MAD choosing the steps, 11 runs (112 to 121 atoms): 32 to 141 s each on 16 vCPUs (AMD EPYC).", "r²SCAN+rVV10 single point in our DFT code, with a search for lower electronic states, 17 runs (112 to 121 atoms): 43 to 160 s each on 16 vCPUs (AMD EPYC, Intel Xeon).", "r²SCAN+rVV10 relaxation of a molecule in our DFT code, with the learned potential PET-MAD choosing the steps, 2 runs (3 to 9 atoms): 24 to 33 s each on 8 vCPUs (AMD EPYC, Intel Xeon).", "r²SCAN+rVV10 single point of a molecule in our DFT code, with a search for lower electronic states, 2 runs (3 to 9 atoms): 23 to 28 s each on 8 vCPUs (AMD EPYC).", "r²SCAN+rVV10 search for saddles and their ends in our DFT code, with the learned potential PET-MAD choosing the steps (121 atoms): 1,878 s on 16 vCPUs (AMD EPYC).", "search for the lowest product with the learned potential PET-MAD and D3(BJ) (121 atoms): 521 s on 16 vCPUs (Intel Xeon).", "rev-vdW-DF2 single point in our DFT code, with a search for lower electronic states, 2 runs (112 to 118 atoms): 30 to 77 s each on 16 vCPUs (AMD EPYC).", "RPBE single point in our DFT code, with a search for lower electronic states, 2 runs (112 to 118 atoms): 18 to 31 s each on 16 vCPUs (AMD EPYC).", "HSE06-D3(BJ) single point in our DFT code, with a search for lower electronic states, 2 runs (112 to 118 atoms): 16 to 21 s each on one H200.", "ωB97M-V single point in our DFT code, with a search for lower electronic states, 2 runs (112 to 118 atoms): 26 to 37 s each on one H200.", "rev-vdW-DF2 single point of a molecule in our DFT code, with a search for lower electronic states, 2 runs (3 to 9 atoms): 15 to 19 s each on 8 vCPUs (AMD EPYC).", "RPBE single point of a molecule in our DFT code, with a search for lower electronic states, 2 runs (3 to 9 atoms): 9 to 13 s each on 8 vCPUs (AMD EPYC).", "HSE06-D3(BJ) single point of a molecule in our DFT code, with a search for lower electronic states, 2 runs (3 to 9 atoms): 18 to 21 s each on 8 vCPUs (AMD EPYC).", "ωB97M-V single point of a molecule in our DFT code, with a search for lower electronic states, 2 runs (3 to 9 atoms): 55 to 65 s each on 8 vCPUs (AMD EPYC).", "rev-vdW-DF2 single points on 5 structures in our DFT code, with a search for lower electronic states (121 atoms): 279 s on 16 vCPUs (AMD EPYC).", "RPBE single points on 5 structures in our DFT code, with a search for lower electronic states (121 atoms): 191 s on 16 vCPUs (AMD EPYC).", "HSE06-D3(BJ) single points on 5 structures in our DFT code, with a search for lower electronic states (121 atoms): 73 s on one H200.", "ωB97M-V single points on 5 structures in our DFT code, with a search for lower electronic states (121 atoms): 127 s on one H200.", "r²SCAN+rVV10 force constants by finite differences in our DFT code, 6 runs (112 to 121 atoms): 441 to 1,024 s each on 16 vCPUs (AMD EPYC, Intel Xeon).", "r²SCAN+rVV10 force constants by finite differences in our DFT code, 2 runs (3 to 9 atoms): 64 to 185 s each on 8 vCPUs (AMD EPYC).", "single points of a molecule or a capped cluster in HSE06-D3(BJ), ωB97M-V, r²SCAN+rVV10, in a triple-zeta basis, in our DFT code, 8 runs (3 to 18 atoms): 4 to 22 s each on 8 vCPUs (AMD EPYC).", "CCSD(T) of a molecule or a capped cluster in a triple-zeta basis, with MP2 in a quadruple-zeta one, in our DFT code, 3 runs (3 to 9 atoms): 8 to 39 s each on 8 vCPUs (AMD EPYC).", "CCSD(T) of a molecule or a capped cluster in a triple-zeta basis, with MP2 in a quadruple-zeta one, in our DFT code, 4 runs (18 atoms): 60 to 75 s each on 32 vCPUs (AMD EPYC, Intel Xeon).", "CCSD(T) of a molecule or a capped cluster in a triple-zeta basis, with MP2 in a quadruple-zeta one, in our DFT code (15 atoms): 53 s on 16 vCPUs (AMD EPYC)."]}